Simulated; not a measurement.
{"formula": "TaNbMn", "space_group": "I4mm", "property": "plasma frequency and Fermi velocity", "method": {"name": "r²SCAN", "program": "The DFT code and BoltzTraP2 26.3.1", "known_error": "In our tests on 28 metals, its plasma frequencies missed the measured ones by 13% in the median and were mostly too high, most of all in the magnets Fe and FeSn, at 1.7 and 2.6 times the measured."}, "notes": ["BoltzTraP2 interpolated the bands from 387 irreducible k-points. The sums over the Fermi surface are at 300 K, without spin–orbit coupling. The plasma frequency is Drude's, unscreened. All electrons are taken to have one mean free path λ, which isn't calculated. Correlations that make electrons heavier are left out."], "values": {"plasma_frequency_eV": 5.39, "rms_fermi_velocity_1e5_m_per_s": 6.7, "resistivity_times_mean_free_path_1e-16_ohm_m2": 11.7, "lowest_plasma_frequency_eV": 4.21, "highest_plasma_frequency_eV": 5.9, "resistivity_times_mean_free_path_along_best_axis_1e-16_ohm_m2": 9.71, "resistivity_times_mean_free_path_along_worst_axis_1e-16_ohm_m2": 19.6}, "structure": {"cell": {"a": 3.097, "c": 9.726}, "sites": [["Ta", "2a", 0, 0, 0], ["Nb", "2a", 0, 0, 0.31], ["Mn", "2a", 0, 0, 0.6541]], "relaxed_in": "r²SCAN", "starting_structure": "a calculated one from the Alexandria database"}, "ground_state": {"method": "r²SCAN", "program": "dft", "energy_above_hull_meV_per_atom": 83, "magnetic_order": "none"}, "notes_on_the_results": {"notes": ["The plasma frequency is 5.90 eV in the ab plane and 4.21 along c, with a root mean square of 5.39. On their own k-mesh, these sums have 0.39 states per eV and atom at the Fermi level.", "The resistivity times λ is 9.71 × 10⁻¹⁶ Ω m² in the ab plane and 19.6 along c, with a harmonic mean of 11.7."]}, "run_times": {"this_property": ["r²SCAN single point with band energies, 3 runs (3 atoms, 972 k-points): from 9 s (bands at 161 k-points) to 11 s (bands at 320 k-points) on 4 vCPUs (Intel Xeon), summing to 30 s.", "BoltzTraP2, band interpolation and Boltzmann transport, 2 runs (3 atoms, 4 bands): 9 s (161 irreducible k-points) and 11 s (387 irreducible k-points) on 4 vCPUs (Intel Xeon).", "Together these used 3.3 vCPU-minutes."]}}